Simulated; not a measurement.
{"formula": "BaZn2Ge2", "space_group": "P4/nmm", "property": "optical response and colour of a metal", "method": {"name": "r²SCAN", "program": "dft", "known_error": "In our tests on 21 metals, its reflectance near 633 nm missed the measured one by 4 percentage points in the median, but by 19 to 28 in copper, TiN and AuAl₂, and in an earlier test by 38 in VN."}, "notes": ["The spectrum is that of independent particles, without local fields or spin–orbit coupling. The free electrons' damping isn't calculated, but taken as 0.1 eV. The transitions between bands are smeared by 0.1 eV, and their lifetimes, which would smooth peaks and dips, are left out.", "A reflectance is a flat surface's at normal incidence, and the colour is that of its mirror reflection in daylight. They and ε are means over polarisations. The film is free-standing and has that mean ε, and the sunlight is AM1.5G. The sphere is far smaller than the wavelength, and a value for a range is a mean over photon energy. The dip is the lowest clear local minimum from 390 to 750 nm, and its place is only rough.", "The lowest plasmon is taken as the first energy at which ε₁ rises through zero with an ε₂ under 2, or under 5 if that zero is sharp. The strongest peak of energy loss can lie far higher. Over 8 eV ε₁ often grazes zero, so the plasmon can be many eV wide, and another zero could have counted. Its energy hasn't been tested against measurement."], "caution": "The crystal's structure or ground state is in some doubt; see the notes after the results.", "structure": {"origin_choice": 2, "cell": {"a": 4.499, "c": 10.66}, "sites": [["Ba", "2c", 0.25, 0.25, 0.2467], ["Zn", "2a", 0.75, 0.25, 0], ["Zn", "2c", 0.25, 0.25, 0.6291], ["Ge", "2b", 0.75, 0.25, 0.5], ["Ge", "2c", 0.25, 0.25, 0.8707]], "relaxed_in": "r²SCAN", "starting_structure": "a calculated one from the Alexandria database"}, "values": {"unscreened_plasma_energy_of_free_electrons_eV": 4.85, "least_unscreened_plasma_energy_over_polarisations_eV": 2.05, "polarisation_of_plasmon_and_onset": "across c", "lowest_plasmon_eV": 12.33, "interband_onset_eV": null, "reflectance_percent": {"450 nm": 55, "550 nm": 51, "633 nm": 46, "650 nm": 45}, "permittivity_at_633_nm": {"ε1": 11, "ε2": 18}, "dip_in_reflectance": {"wavelength_nm": 750, "reflectance_percent": 43}, "interband_ε2": {"0.5 eV": 37, "0.75 eV": 21, "1 eV": 12, "1.25 eV": 7.4, "1.5 eV": 7.8, "2 eV": 18, "3 eV": 19, "5 eV": 7.4}, "colour_CIELAB": {"L*": 76, "a*": -2, "b*": -5, "C*": 5}, "sunlight_absorbed_by_an_opaque_piece_percent": 45, "daylight_through_a_10_nm_film_percent": 21, "width_of_hyperbolic_range_eV": 0.37, "absorption_of_a_small_sphere_in_water_um2_per_um3": {"400 to 700 nm": 11, "700 to 1350 nm": 7.2}, "mean_interband_ε2_from_800_to_2500_nm": 15}, "ground_state": {"method": "r²SCAN", "program": "dft", "energy_above_hull_meV_per_atom": 9, "magnetic_order": "none"}, "notes_on_the_results": {"notes": ["The free electrons' plasma energy is 4.85 eV (5.8 across c and 2.1 along c). The plasmon is given for light polarised across c, where the crystal conducts best. That polarisation's ε₁ first rises through zero at 1.59 eV, but with an ε₂ of 9.3 that is too damped to count as a plasmon. The lowest zero that is sharp, or has little loss, is the plasmon at 12.33 eV.", "Up to 8 eV, the mean ε₂ of the transitions between bands has a local peak of 22 at 2.7 eV. For light polarised across c, the ε₂ of the transitions between bands is already over 1 at 0.3 eV, the lowest energy that is looked at, so no onset is given. A clear window, in which it stays under 1 just above the plasmon, is looked for only where the plasmon lies under 5 eV.", "At 633 nm, by axis, ε is 7.0 + 13i across c and 18 + 28i along c. Depending on the polarisation, it reflects 42% across c and 54% along c, a contrast of 12 points.", "Between 0.5 and 5 eV, a small sphere of it in water absorbs with its most prominent peak at 1.51 eV, where its cross-section for each volume is 12 μm² per μm³ and ε is −2.7 + 9.1i for the polarisation that absorbs most. By 5 eV that cross-section has risen further, to 72. The sphere's plasmon needs ε₁ near −3.5 and a small ε₂.", "From 0.96 eV to 1.33 eV the crystal is hyperbolic: ε₁ is negative for one polarisation and positive for another, and in both larger in size than ε₂. The loss matters least at 1.08 eV, where ε is −24 + 15i across c and 11 + 5.9i along c. Its lower end is set by the positive ε₁, and just beyond it ε is 6.9 + 7.4i along c. Its upper end is set by the negative ε₁, and just beyond it ε is −9.2 + 9.6i across c.", "The remaining notes are on the crystal's structure and ground state.", "The crystal lies 9 meV per atom above another structure of this formula, one from the Materials Project in space group I4/mmm."]}, "run_times": {"this_property": ["r²SCAN single point with independent-particle optics (10 atoms, 294 k-points, 147-point k-mesh for the optics, 135 bands, k·p interpolation between the k-points): 65 s on 4 vCPUs (AMD EPYC)."]}}